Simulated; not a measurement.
{"formula": "KCaBr3", "space_group": "Pnma", "property": "spin–orbit splittings at the band edges", "method": {"name": "r²SCAN with spin–orbit coupling", "program": "dft", "known_error": "In our tests on 11 semiconductors with no atom heavier than tellurium, r²SCAN's split-off energies were typically 5% under the measured ones (in Carrier and Wei, arXiv:cond-mat/0403409), while its gaps are usually too narrow, and its spin splittings have had only one test against measurement (Sakano et al., arXiv:1205.3005)."}, "notes": ["The bands, and so the gap, were made self-consistent with spin–orbit coupling, with no atom moved.", "The crystal has an inversion, which with time reversal keeps every level twofold, so no band's spins are split.", "The remaining notes are on the crystal's structure and ground state.", "The gap of a halide in r²SCAN+rVV10 is typically 25 to 35% too narrow, by our tests."], "caution": "Some of these results are doubtful; see the notes after them.", "values": {"r²SCAN_gap_without_the_coupling_eV": 5.52, "r²SCAN_gap_with_the_coupling_eV": 5.36, "valence_top_at": "Γ", "conduction_bottom_at": "Γ", "valence_spin_splitting_meV": 0, "valence_spin_splitting_coefficient_α_eV_Å": 0, "conduction_spin_splitting_meV": 0, "conduction_spin_splitting_coefficient_α_eV_Å": 0}, "structure": {"cell": {"a": 8.004, "b": 10.889, "c": 7.442}, "sites": [["K", "4c", 0.086, 0.25, 0.4676], ["Ca", "4a", 0, 0, 0], ["Br", "4c", 0.4703, 0.25, 0.6145], ["Br", "8d", 0.1927, 0.5562, 0.6842]], "relaxed_in": "r²SCAN+rVV10", "starting_structure": "a calculated one from the Materials Cloud three-dimensional crystals database, as copied in the data set Massive Atomic Diversity"}, "ground_state": {"method": "r²SCAN+rVV10", "program": "dft", "energy_above_hull_meV_per_atom": 9, "magnetic_order": "none"}, "notes_on_the_results": {"notes": ["Without the coupling, the valence edge at Γ has three levels within 56 meV. With it, the second pair of levels there lies 36 meV lower than the first, and the third 165 meV lower. The closest fit to one threefold level has a split-off energy of 141 meV. That doesn't count as a value, since without the coupling another level lies only 40 meV beyond them, and may be among those pairs.", "Without the coupling, the conduction edge isn't a threefold level that lies clear of the other bands, so it gets no split-off energy.", "The remaining notes are on the crystal's structure and ground state.", "The crystal lies 9 meV per atom above another structure of this formula, one from the Materials Project in space group Cmcm."]}, "run_times": {"this_property": ["r²SCAN single point (20 atoms, 3×3×3 k-mesh): 12 s on 4 vCPUs (AMD EPYC).", "r²SCAN single point (20 atoms, 72 k-points): 9 s on 16 vCPUs (AMD EPYC).", "r²SCAN single point with band energies (20 atoms, 3×3×3 k-mesh, bands at 54 k-points): 16 s on 16 vCPUs (AMD EPYC).", "r²SCAN single point with band energies, 2 runs (20 atoms, 3×3×3 k-mesh): 13 s (bands at 4 k-points) and 16 s (bands at 8 k-points) on 4 vCPUs (AMD EPYC).", "r²SCAN+SOC single point with band energies (20 atoms, 3×3×3 k-mesh, with a search for the band edges over many further k-points): 29 s on 16 vCPUs (AMD EPYC).", "Together these used 17 vCPU-minutes."]}}